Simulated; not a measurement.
{"formula": "Sc4FeAl", "space_group": "C2/c", "property": "relaxed structure and formation energy", "method": {"name": "r²SCAN", "program": "dft", "known_error": "On magnetic metals in our tests, it missed measured formation enthalpies by 0.08 eV per atom and volumes by 2% on average. Its competing phases and elements may have used any of our builds. Put on one zero, their energies agreed within 0.13 meV per atom in nine of ten, but about one magnetic run in fifty ended in another state."}, "notes": ["A learned potential took the relaxation's first steps, and DFT finished it. No distortion of lower symmetry was looked for, except any that an order of spins or orbitals brings, so the crystal may be unstable against one.", "The hull is built from a list of measured and predicted phases of these elements, in the same method. Most of those were relaxed by a learned potential and then loosely by DFT, which in a few left the potential's cell as it was.", "In our tests the cohesive energies of 22 transition metals missed by 0.4 eV per atom on average, and a compound carries its elements' errors in proportion.", "The states at the Fermi level are averaged over about 0.1 eV.", "A label such as Sc1 counts that element's sites, in the structure's order.", "The formation energy is relative to hcp Sc (ferromagnetic in r²SCAN, unlike the real metal; the moments lower that metal by about 40 meV per Sc atom), ferromagnetic bcc Fe and fcc Al.", "Our list of phases has no other structure of this formula, so none was compared.", "r²SCAN puts the magnetic metals Cr, Fe and Co too low in energy beside many of their compounds, so one that has been made can seem unstable, most of all where that element is among its competing phases. In our tests, the formation energies of CoSb, Co₂P, Zr₂Co, HfCo₂, FeGe, FeSi and Cr₃Si lay about 0.1 to 0.2 eV per atom above measured ones, but those of Pt's alloys with Cr or Fe (CrPt₃, FePt, FePt₃ and Fe₃Pt) lay about as far below.", "r²SCAN can give a metal moments that are too large, or that the real one lacks, and can choose the wrong order."], "caution": "Some of these results are doubtful; see the notes after them.", "values": {"formation_energy_eV_per_atom": -0.126, "energy_above_hull_meV_per_atom": 112, "cohesive_energy_eV_per_atom": 4.19, "band_gap_eV": 0.0, "states_at_fermi_level_per_eV_per_atom": 0.87, "unenhanced_sommerfeld_coefficient_mJ_per_K2_per_mol_of_atoms": 2.05, "density_g_per_cm3": 3.42, "volume_Å3_per_atom": 21.23, "magnetic_order": "antiferromagnetic", "kind_of_order_is_decided_in_this_method": false, "net_moment_μB_per_formula_unit": 0.0, "dimensions_of_bonding": 3, "is_polar": false, "nearest_neighbours_Å": {"Sc–Fe": 2.65, "Sc–Al": 2.95}, "neighbours": {"Sc1": "2 Fe at 2.65 and 2.68 Å (61° apart), 2 Al at 2.95 and 3.02 Å and 8 Sc at 3.16 to 3.47 Å", "Sc2": "2 Fe at 2.73 and 2.76 Å, 3 Al (1 at 2.98, 1 at 3.20 and 1 at 3.22 Å) and 8 Sc at 3.21 to 3.47 Å", "Fe": "8 Sc at 2.65 to 2.76 Å and 2 Fe at 2.69 Å", "Al": "10 Sc at 2.95 to 3.22 Å"}, "lowest_mixture_of_other_formulas": [{"formula": "Sc3Al", "space_group": "P6_3/mmc", "share_of_atoms": 0.667, "formation_energy_eV_per_atom": -0.295, "structure_is_from": "the Materials Project"}, {"formula": "ScFe2", "space_group": "Fd-3m", "share_of_atoms": 0.25, "formation_energy_eV_per_atom": -0.164, "structure_is_from": "the Materials Project"}, {"formula": "Sc", "share_of_atoms": 0.083}], "energy_above_that_mixture_meV_per_atom": 112}, "structure": {"cell": {"a": 8.145, "b": 12.372, "c": 5.379, "beta": 109.92}, "sites": [["Sc", "8f", 0.1122, 0.1729, 0.0615], ["Sc", "8f", 0.2118, 0.4256, 0.3565], ["Fe", "4e", 0, 0.0006, 0.25], ["Al", "4e", 0, 0.6272, 0.25]], "relaxed_in": "r²SCAN", "before_relaxation": {"source": "a calculated one from the Alexandria database", "space_group": "C2/c", "cell": {"a": 8.022, "b": 11.879, "c": 5.538, "beta": 107.43}, "sites": [["Sc", "8f", 0.1079, 0.1657, 0.0487], ["Sc", "8f", 0.2169, 0.422, 0.3826], ["Fe", "4e", 0, 0.0016, 0.25], ["Al", "4e", 0, 0.6268, 0.25]]}}, "notes_on_the_results": {"notes": ["The magnetic order is undecided, since the lowest states are too close to rank with confidence."]}, "run_times": {"relaxation_and_ground_state": ["The learned potential PET-OMat, first guess at the structure, which DFT may not use (12 atoms): 7 s on 4 vCPUs (Intel Xeon).", "r²SCAN single point, 2 runs (12 atoms): 14 s (147 k-points, light settings) and 26 s (36 k-points, spin-polarised) on 4 vCPUs (AMD EPYC).", "r²SCAN single point, 20 runs (spin-polarised): from 10 s (12 atoms, 180 k-points, light settings) to 62 s (24 atoms, 180 k-points) on 16 vCPUs (AMD EPYC), summing to 11 min.", "r²SCAN relaxation, 2 runs (spin-polarised): 41 s (24 atoms, 84 k-points, 5 steps) and 44 s (12 atoms, 160 k-points, 7 steps) on 16 vCPUs (AMD EPYC).", "r²SCAN single point, 3 runs (12 atoms, spin-polarised, light settings): from 2.1 min (147 k-points) to 2.5 min (120 k-points) on 16 vCPUs (AMD EPYC), summing to 7.2 min.", "r²SCAN single point with band energies (24 atoms, 180 k-points, bands at 162 k-points, spin-polarised): 2.7 min on 16 vCPUs (AMD EPYC).", "Together these used 5.9 vCPU-hours."]}}